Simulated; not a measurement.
{"film": "amorphous MgAl₂O₄", "gas": "O₂", "method": "Plane-wave PAW DFT in VASP 6.6.1, at Γ, in fixed periodic cells with one neutral molecule or atom of the gas. The learned potential PET-MAD-S 1.6, with D3, proposed the sites and paths, and chose the optimiser's steps. It knows no spin, so it was shown N₂ in place of O₂. The search can therefore miss places where O₂ takes an electron from the film or reacts with it. Any structure here was then relaxed on r²SCAN+rVV10's own forces, with a cutoff of 400 eV and VASP's standard PAW datasets for most non-metals. Those settings also gave the vibrations, and leave multiple bonds such as N₂'s about 1% too long. Energies are single points at those structures, with more accurate datasets and a cutoff of 600 eV, in r²SCAN+rVV10, rev-vdW-DF2, PBE0-D3(BJ) and r²SCAN. The last lacks long-range dispersion, and any of them may prefer another site or path than the first's. O₂ is held in its triplet. Energies have no zero-point or thermal term, unless they say so.", "cells": "The film is modelled by 6 periodic cells, with no surface, which were chosen from 8 for a low energy and a wide gap. First the learned potential PET-MAD-S 1.6 quenched them from the melt at a median of about 60 K/ps, with springs to keep hot anions from pairing. r²SCAN, in an earlier build of our DFT code, then aged each by keeping whichever of over 100 local disturbances lowered it, and r²SCAN+rVV10 relaxed it to zero stress. This case tried 5 of them, with their atoms relaxed again in VASP.", "check_against_measurements": "This case has no verdict of its own. r²SCAN+rVV10's medians, with zero-point energy, were compared with measurements by marks that were set beforehand. For He, Ne, H₂, O₂, Ar and N₂ in plain, melt-quenched amorphous SiO₂ they're 0.07 eV from silica glass's heats of solution on average, and five bind too strongly. That passes the mark of 0.1 eV, but is 64% of their mean size, so it shows little more than that they're small. SiO₂ of ordinary density that was built by bond switching does the same.", "known_errors": "These are in r²SCAN+rVV10, with percentages of the values' mean size. A case's cells scatter by 0.12 eV (33%) on average, as a standard deviation, so a median of five is itself rough. In cells of 22 films, nearly all of light elements, eight k-points, relaxing at the final settings, or single points in a second code (our DFT code) each moved the value by at most 0.006 eV (under 2%) on average, as did eight copies of the cell with one molecule, in the learned potential. A harder search from another seed found a site more than 0.05 eV lower in 1 of 30 cells, by 0.38 eV (57% of that one).", "film_alone": {"atoms_in_a_cell": {"Al": 30, "Mg": 15, "O": 60}, "density_g_per_cm3": 3.1, "median_gap_at_Γ_eV": {"r²SCAN+rVV10": 3.99, "rev-vdW-DF2": 3.42, "PBE0-D3(BJ)": 5.84, "r²SCAN": 4.06}}, "definitions": "A cell's energy of solution is that of moving one molecule or atom from the vacuum to the lowest site found in that cell, and is negative where it binds. The gas has to stay whole, with no new covalent bond, though it may bind to a metal's ion, and H₂O, NH₃, HF and H₂ to any cation. The potential relaxed it from dozens of starts in each cell, and r²SCAN+rVV10 from the lowest few of those. A real film also has rare sites that cells so small lack, which could hold the first of a gas more tightly. The gas's vibrations are harmonic, with the film held. One whose force constant is negative or under 0.05 eV/Å² is listed as soft, and is raised to that wherever it's used. The film's strain energy is that of its atoms as they stand, with the gas taken away, minus the relaxed film's. Two of the film's atoms count as bonded up to 0.33 Å beyond their covalent radii's sum, but not a metal to a metal, Si or Ge, nor two cations that only share an edge. A bond is listed as broken or made only if their distance also changes by more than 0.5 Å.", "cells_with_a_value": 5, "doubts": ["Some of these results are doubtful; see the notes after them."], "free_gas_in_r²SCAN+rVV10": {"bonds_Å": [1.224], "wavenumbers_per_cm": [1640]}, "median_energy_of_solution_eV": {"r²SCAN+rVV10": 0.63, "rev-vdW-DF2": 0.72, "PBE0-D3(BJ)": 0.97, "r²SCAN": 0.95}, "methods_with_dispersion_agree": {"on_the_sign": true, "spread_eV": 0.34, "as_a_percent_of_r²SCAN+rVV10's": 54}, "r²SCAN+rVV10's_median_with_the_gas's_zero-point_energy_eV": 0.67, "by_cell": {"cell 1": {"energy_above_the_free_gas_eV": {"r²SCAN+rVV10": 1.16, "rev-vdW-DF2": 1.22, "PBE0-D3(BJ)": 1.63, "r²SCAN": 1.49}, "r²SCAN+rVV10": {"zero-point_energy_above_the_free_gas's_eV": 0.05, "gas's_wavenumbers_per_cm": [160, 220, 230, 240, 280, 1400], "gas's_bonds_Å": [1.254], "nearest_contacts_Å": "O···Al 2.32, O···O 2.47, O···O 2.48, O···Al 2.51, O···Mg 2.51, O···Al 2.52", "gas's_Bader_charge": -0.37, "gas's_share_of_its_free_spin": 0.85, "from_its_centre_to_the_untouched_film's_nearest_atom_Å": 2.47, "film's_largest_move_Å": "O 0.31", "film's_strain_energy_eV": 0.29, "film's_bonds_changed": "none", "gas's_atoms_from_its_centre_Å": "O -0.38 -0.31 0.40; O 0.38 0.31 -0.40", "film's_atoms_within_4_Å_of_that_centre": "Al -2.39 0.76 -0.01; Al 2.35 -0.93 0.52; O 1.65 -1.85 -0.87; O -1.76 0.59 -1.90; O 1.44 -1.03 2.01; O -1.51 2.36 0.04; O 0.84 1.88 1.91; O -1.15 -2.19 -1.40; O -1.94 0.87 1.92; Al -1.00 -0.87 -2.56; Al 1.83 2.20 0.42; Mg -0.42 2.08 -1.99; Al 0.18 -2.89 -0.53; O 2.84 0.77 0.25; O -2.74 -1.02 0.49; Mg 0.09 0.18 3.07; O 1.25 2.56 -1.16; O 0.68 -0.60 -3.07; Al -0.96 2.52 1.82; O -0.53 -3.10 1.08; O -1.03 -1.47 3.09; Al -2.65 -0.82 2.38; Al 2.39 -1.17 -2.61; Al 0.54 -2.62 2.60; Al -2.83 -2.52 -0.52"}}, "cell 2": {"energy_above_the_free_gas_eV": {"r²SCAN+rVV10": 0.34, "rev-vdW-DF2": 0.48, "PBE0-D3(BJ)": 0.58, "r²SCAN": 0.65}, "r²SCAN+rVV10": {"zero-point_energy_above_the_free_gas's_eV": 0.04, "gas's_wavenumbers_per_cm": [70, 110, 180, 190, 220, 1600], "gas's_bonds_Å": [1.223], "nearest_contacts_Å": "O···Mg 2.45, O···O 2.55, O···O 2.64, O···O 2.67, O···O 2.70, O···Al 2.71", "gas's_Bader_charge": -0.15, "gas's_share_of_its_free_spin": 0.95, "from_its_centre_to_the_untouched_film's_nearest_atom_Å": 2.6, "film's_largest_move_Å": "O 0.12", "film's_strain_energy_eV": 0.1, "film's_bonds_changed": "none", "gas's_atoms_from_its_centre_Å": "O 0.61 0.06 -0.05; O -0.61 -0.06 0.05", "film's_atoms_within_4_Å_of_that_centre": "O 0.04 1.33 2.34; O 0.92 -2.49 0.89; O 0.16 -1.98 -2.02; O -1.09 0.70 -2.58; O 1.68 2.38 -0.13; Mg -3.03 -0.42 0.04; Mg 1.93 1.69 1.69; Al 2.44 -1.66 0.96; Al -1.26 0.24 2.84; Al -1.15 -1.05 -2.73; O 2.81 -1.19 -0.79; O -2.40 -0.82 1.88; O -2.77 1.52 -0.24; Al 0.53 -3.08 -0.72; O 1.59 0.85 -2.67; O -2.52 -1.43 -1.57; Mg 1.89 -1.14 -2.56; O 3.20 0.07 1.30; Al -2.42 1.64 -1.95; Al 2.43 1.98 -1.70; O -0.31 -1.13 3.58; Al 0.27 1.11 -3.80"}}, "cell 3": {"energy_above_the_free_gas_eV": {"r²SCAN+rVV10": 1.31, "rev-vdW-DF2": 1.44, "PBE0-D3(BJ)": 1.62, "r²SCAN": 1.64}, "r²SCAN+rVV10": {"zero-point_energy_above_the_free_gas's_eV": 0.06, "gas's_wavenumbers_per_cm": [150, 150, 220, 250, 290, 1520], "gas's_bonds_Å": [1.235], "nearest_contacts_Å": "O···O 2.44, O···O 2.47, O···O 2.55, O···Mg 2.57, O···O 2.58, O···O 2.64", "gas's_Bader_charge": -0.2, "gas's_share_of_its_free_spin": 0.93, "from_its_centre_to_the_untouched_film's_nearest_atom_Å": 2.22, "film's_largest_move_Å": "O 0.30", "film's_strain_energy_eV": 0.35, "film's_bonds_changed": "none", "gas's_atoms_from_its_centre_Å": "O 0.28 0.54 -0.11; O -0.28 -0.54 0.11", "film's_atoms_within_4_Å_of_that_centre": "O -1.35 -0.16 -2.05; O 1.63 -1.10 -1.58; O -0.37 0.07 2.50; Al -2.24 1.03 -1.05; Mg 2.71 -0.28 0.03; Al 1.40 0.29 2.34; O 1.89 -1.25 1.61; O -2.53 0.99 0.76; Al -1.40 1.47 2.07; O 2.42 1.25 1.27; O -0.31 2.64 1.41; Al 0.21 -0.42 -2.98; O -0.45 -3.05 -0.33; Al 0.82 -2.66 -1.50; O -1.50 2.66 -1.24; O 1.19 2.85 -1.16; Al -1.39 -1.44 2.75; Mg 1.57 2.93 0.80; O 0.76 1.38 -3.03; O -2.47 -1.92 1.50; Al -2.21 -2.69 0.00; Al -1.16 3.61 0.23; Al -0.21 2.88 -2.54; O 3.34 0.84 -1.72; O -0.02 -2.42 -3.05; Al 1.53 -2.60 2.62"}}, "cell 4": {"energy_above_the_free_gas_eV": {"r²SCAN+rVV10": 0.63, "rev-vdW-DF2": 0.72, "PBE0-D3(BJ)": 0.97, "r²SCAN": 0.95}, "r²SCAN+rVV10": {"zero-point_energy_above_the_free_gas's_eV": 0.04, "gas's_wavenumbers_per_cm": [50, 120, 160, 210, 230, 1500], "gas's_bonds_Å": [1.238], "nearest_contacts_Å": "O···Mg 2.37, O···O 2.48, O···O 2.59, O···O 2.62, O···Al 2.67, O···O 2.69", "gas's_Bader_charge": -0.19, "gas's_share_of_its_free_spin": 0.93, "from_its_centre_to_the_untouched_film's_nearest_atom_Å": 1.63, "film's_largest_move_Å": "O 1.85", "film's_strain_energy_eV": 0.49, "part_of_that_which_stays_once_the_film_is_relaxed_without_the_gas_eV": 0.28, "film's_bonds_changed": {"broken": {"Al–O": 3, "Mg–O": 3}, "made": {"Al–O": 3, "Mg–O": 4}}, "gas's_atoms_from_its_centre_Å": "O -0.36 0.49 0.09; O 0.36 -0.49 -0.09", "film's_atoms_within_4_Å_of_that_centre": "Mg 2.60 0.18 -0.52; O -2.33 0.23 -1.40; O -1.02 -2.04 1.51; O 2.12 1.26 1.21; O 1.35 0.61 -2.33; Mg -0.82 0.14 -2.69; Al 0.87 2.55 1.27; Al 0.03 -1.35 2.71; O -0.76 2.38 1.82; O -0.84 0.04 3.19; O 1.75 -1.33 2.54; Al -1.18 -3.17 0.18; O 2.44 -1.82 -1.51; O 0.05 -3.23 -1.12; O 0.10 -1.55 -3.18; O 0.89 3.51 -0.23; Al 1.71 -3.16 -0.62; Al -3.31 -1.22 -1.16; Al 1.84 -0.97 -3.12; Mg -2.72 -1.24 2.31; O 3.61 -0.97 0.75; O -2.50 -2.75 -0.93; Al -2.82 1.95 -1.77; Al -1.85 1.57 3.01; O -1.20 2.13 -3.01; Al 3.16 -0.07 2.27; O -3.20 0.68 2.25"}}, "cell 5": {"energy_above_the_free_gas_eV": {"r²SCAN+rVV10": 0.27, "rev-vdW-DF2": 0.37, "PBE0-D3(BJ)": 0.57, "r²SCAN": 0.59}, "r²SCAN+rVV10": {"zero-point_energy_above_the_free_gas's_eV": 0.05, "gas's_wavenumbers_per_cm": [110, 150, 180, 210, 240, 1510], "gas's_bonds_Å": [1.237], "nearest_contacts_Å": "O···Mg 2.24, O···O 2.55, O···O 2.58, O···O 2.67, O···Al 2.68, O···O 2.70", "gas's_Bader_charge": -0.15, "gas's_share_of_its_free_spin": 0.94, "from_its_centre_to_the_untouched_film's_nearest_atom_Å": 2.29, "film's_largest_move_Å": "O 0.32", "film's_strain_energy_eV": 0.22, "film's_bonds_changed": {"broken": {"Mg–O": 1}, "made": {"Al–O": 1}}, "gas's_atoms_from_its_centre_Å": "O -0.03 -0.25 0.56; O 0.03 0.25 -0.56", "film's_atoms_within_4_Å_of_that_centre": "Mg 1.75 -0.85 -1.49; O -0.60 -2.11 -1.28; O 0.84 2.60 0.14; Al -0.95 2.68 0.01; O -2.80 -0.58 0.25; O -1.60 2.05 1.50; O 2.06 -2.19 -0.10; O 1.10 1.31 2.48; Al -2.32 -1.94 -0.75; Al -2.70 0.61 1.55; O -1.57 -0.28 2.74; O 2.82 0.83 -1.24; O 1.31 -1.47 2.57; O -2.12 2.24 -1.31; Al 2.40 2.45 -0.77; Al 2.22 0.05 2.74; O -1.31 0.02 -3.28; Al 1.55 -2.84 1.42; Al 1.86 2.71 1.78; Mg -0.49 1.11 3.57; O 1.61 -0.32 -3.42; Al -1.81 1.67 -3.01"}}}, "notes_on_the_results": {"doubts": ["At cell 1's lowest site, the gas has taken 0.4 of an electron, so it's partly an ion, which semilocal functionals tend to favour."]}, "run_times": ["r²SCAN+rVV10 relaxation and vibrations of the free gas, in VASP (2 atoms): 442 s on 16 vCPUs (AMD EPYC).", "single points in r²SCAN+rVV10, then rev-vdW-DF2, then r²SCAN, then PBE0-D3(BJ), in VASP, 16 runs (2 to 107 atoms): 340 to 3,622 s each on 16 vCPUs (AMD EPYC, Intel Xeon).", "r²SCAN+rVV10 relaxation of the film alone, in VASP, 11 runs (105 atoms): 123 to 921 s each on 16 vCPUs (AMD EPYC, Intel Xeon).", "the search for sites and paths with the learned potential PET-MAD-S 1.6, 5 runs (107 atoms): 7,788 to 10,985 s each on 16 vCPUs (AMD EPYC, Intel Xeon).", "r²SCAN+rVV10 relaxation of the gas at a site, in VASP, 13 runs (107 atoms): 317 to 2,049 s each on 16 vCPUs (AMD EPYC, Intel Xeon).", "r²SCAN+rVV10 search for the saddle at a top, in VASP, 64 runs (107 atoms): 738 to 10,494 s each on 16 vCPUs (AMD EPYC, Intel Xeon).", "r²SCAN+rVV10 relaxations from both sides of the highest top, in VASP, 5 runs (107 atoms): 1,136 to 5,180 s each on 16 vCPUs (AMD EPYC, Intel Xeon).", "single points in r²SCAN+rVV10, in VASP, 10 runs (105 atoms): 147 to 506 s each on 16 vCPUs (AMD EPYC, Intel Xeon).", "r²SCAN+rVV10 vibrations of the gas in the held film, in VASP, 10 runs (107 atoms): 808 to 1,598 s each on 16 vCPUs (AMD EPYC, Intel Xeon)."]}